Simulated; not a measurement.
{"formula": "TmZn", "space_group": "Pm-3m", "property": "relaxed structure and ground state", "method": {"name": "r²SCAN+D3", "program": "our DFT code", "in_general": "The crystal is relaxed with density functional theory in our DFT code, a plane-wave PAW code, using r²SCAN+D3, with spin. That is r²SCAN, a meta-GGA functional, with the D3(BJ) correction for dispersion forces. DFT starts from a learned potential's guess (PET-MAD or PET-OMat) where that lies near the starting structure, and from the starting structure too where the guess goes far. A few collinear magnetic orders are tried wherever a moment survives, and the relaxation keeps the starting symmetry unless such an order lowers it. All this is at 0 K, for perfectly ordered crystals, without zero-point energy, spin–orbit coupling or a Hubbard U. D3 adds an attraction between pairs of atoms, whose strength goes by their elements and their numbers of neighbours. It is used with Becke–Johnson damping and without its three-body term. D4 has one, but its pair terms differ too, since they depend on charges and have other fitted numbers. In the binding between layers, chains or molecules, that difference outweighed the triples in about half of 38 crystals that we compared. For some elements the pairs' strength can change abruptly with the number of neighbours, which put steps of up to 75 meV per atom in the energies of their measured crystals as we scaled the cells. Such steps turned up with Cr, Mn, Fe, Co, Ni, Ge, Mo, Tc, Ru, Pd, In, Sn, W, Re, Tl and Pb, though seldom with some of them.", "caveats": ["Holding 4f in the core leaves false steps in formation energy. Beyond La's own error against measurement, our sesquioxides in plain r²SCAN are bound too weakly by 0.4 eV for each Pr, 0.25 for Nd and 0.1 for Sm, and too strongly by up to 0.1 for Tb to Er and 0.2 for Tm.", "The steps are smaller in alloys. The energy above competing phases mostly cancels these steps. A frozen 4f shell overstates the lanthanides' contraction. In our r²SCAN tests against measured cells, insulators' volumes were typically 2% too large with Pr or Nd and 1 to 2% too small with Dy to Tm, against 0.5% too large with Y, La or Lu.", "Our PAW files hold the 4f electrons of Tm in the core, as those of a trivalent ion, so its 4f moments and levels are left out unless a method treats that shell by name."]}, "notes": ["Tm is calculated as trivalent, with its 4f electrons held in the core, so their moment and levels are left out. Its PAW file is pslibrary's, regenerated by Quantum ESPRESSO 7.5's atomic code with an added f projector that was set by agreement with VASP.", "Holding 4f in the core leaves false steps in formation energy. Beyond La's own error against measurement, our sesquioxides in plain r²SCAN are bound too weakly by 0.4 eV for each Pr, 0.25 for Nd and 0.1 for Sm, and too strongly by up to 0.1 for Tb to Er and 0.2 for Tm. Gd's and Lu's, with 4f in the valence, are 0.15 and 0.2 too weak on that scale. The steps are smaller in alloys. The energy above competing phases mostly cancels these steps. A frozen 4f shell overstates the lanthanides' contraction. In our r²SCAN tests against measured cells, insulators' volumes were typically 2% too large with Pr or Nd and 1 to 2% too small with Dy to Tm, against 0.5% too large with Y, La or Lu."], "structure": {"cell": {"a": 3.466}, "sites": [["Tm", "1a", 0, 0, 0], ["Zn", "1b", 0.5, 0.5, 0.5]], "relaxed_in": "r²SCAN+D3", "starting_structure": "a measured one from the Crystallography Open Database", "before_relaxation": {"space_group": "Pm-3m", "cell": {"a": 3.514}, "sites": [["Tm", "1a", 0, 0, 0], ["Zn", "1b", 0.5, 0.5, 0.5]]}}, "values": {"volume_Å3_per_atom": 20.82, "density_g_per_cm3": 9.34, "formation_energy_eV_per_atom": -0.398, "band_gap_eV": 0.0, "magnetic_order_without_4f_moments": "none"}, "measured": ["Measured at an unlisted temperature: a = 3.514 Å (Sov. J. Contemp. Phys. 25, 24, 1990; COD 1539463). The relaxed volume is 4.0% smaller."], "notes_on_the_results": {"notes": ["Relaxed TmZn: space group Pm-3m, 2 atoms in the primitive cell, 20.82 Å³ per atom, 9.34 g/cm³", "Neighbours: Tm has 8 Zn at 3.00 Å and 6 Tm at 3.47 Å. Zn has 8 Tm at 3.00 Å [cube]. The shortest Zn–Zn distance is 3.47 Å.", "Formation energy: −0.398 eV per atom, from hcp Tm (space group P6_3/mmc, with weak ferromagnetic 5d moments in r²SCAN+D3) and hcp Zn (space group P6_3/mmc).", "Magnetism: no moments. No lower state came from starting with parallel or opposed spins. Tm's 4f moment is left out, since its 4f electrons are held in the core.", "Band gap (r²SCAN+D3): none, so it is a metal. The density of states at the Fermi level, averaged over about 0.1 eV, is 0.75 per eV per atom."]}, "run_times": {"this_calculation": ["The learned potential PET-OMat, first guess at the structure, which DFT may not use (2 atoms): 7 s on 4 vCPUs (Intel Xeon).", "Our DFT code, r²SCAN+D3 single point, 13 runs: from 3 s (2 atoms, 1,372 k-points, light settings) to 24 s (4 atoms, 864 k-points, spin-polarised, light settings) on 4 vCPUs (Intel Xeon), summing to 2.3 min.", "Our DFT code, r²SCAN+D3 relaxation, 2 runs (2 atoms): 22 s (5,324 k-points, 4 steps) and 23 s (2,000 k-points, 7 steps) on 4 vCPUs (Intel Xeon).", "Our DFT code, r²SCAN+D3 single point with band energies (2 atoms, 11×11×11 k-mesh, bands at 190 k-points): 5 s on 4 vCPUs (Intel Xeon).", "s-dftd3, D3 dispersion energies at several volumes (2 atoms): 1 s on 4 vCPUs (Intel Xeon).", "Together these used 13 vCPU-minutes."]}}